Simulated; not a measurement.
{"formula": "AgI", "space_group": "P6_3mc", "property": "relaxed structure and ground state", "method": {"name": "PBEsol", "program": "VASP 6.6.1", "in_general": "The crystal is relaxed with density functional theory in VASP, a plane-wave PAW code, using PBEsol, a GGA functional, with spin. DFT starts from a learned potential's guess (PET-MAD or PET-OMat) where that lies near the starting structure, and from the starting structure too where the guess goes far. A few collinear magnetic orders are tried wherever a moment survives, and the relaxation keeps the starting symmetry unless such an order lowers it. All this is at 0 K, for perfectly ordered crystals, without zero-point energy, spin–orbit coupling, a Hubbard U or long-range dispersion forces. VASP gives the energies, forces and stresses, and our own optimiser moves the atoms and the cell, with the stress corrected for the finite cutoff.", "caveats": ["Spin–orbit coupling, which is left out, may narrow this gap. In our tests on 207 iodides, pooled over methods from PBE and r²SCAN to hybrids and G₀W₀, it took 0.2 eV off the gap in the median, and up to 0.5."]}, "structure": {"cell": {"a": 4.569, "c": 7.448}, "sites": [["Ag", "2b", "1/3", "2/3", 0], ["I", "2b", "1/3", "2/3", 0.3751]], "relaxed_in": "PBEsol", "starting_structure": "a measured one from the Crystallography Open Database", "before_relaxation": {"space_group": "P6_3mc", "cell": {"a": 4.59, "c": 7.52}, "sites": [["Ag", "2b", "1/3", "2/3", 0], ["I", "2b", "1/3", "2/3", 0.37]]}}, "values": {"volume_Å3_per_atom": 33.66, "density_g_per_cm3": 5.79, "formation_energy_eV_per_atom": -0.193, "band_gap_eV": 1.23, "least_direct_gap_eV": 1.23, "magnetic_order": "none"}, "measured": ["Measured at an unlisted temperature: a = 4.590 Å and c = 7.520 Å (Helmholz, The Journal of Chemical Physics, 1935; COD 1011025). Cells that old were often given in kX units, and so may be 0.2% too short. The relaxed volume is 1.9% smaller. In the measured cell, the relaxed fractional coordinates put every atom within 0.02 Å of its measured place."], "notes_on_the_results": {"notes": ["Relaxed AgI: space group P6_3mc, 4 atoms in the primitive cell, 33.66 Å³ per atom, 5.79 g/cm³", "Neighbours: Ag has 4 I (1 at 2.79 and 3 at 2.80 Å) [AgI₄ tetrahedron]. I has 4 Ag (1 at 2.79 and 3 at 2.80 Å).", "Formation energy: −0.193 eV per atom, from fcc Ag (space group Fm-3m) and solid I₂ (space group Cmce).", "Magnetism: no moments. No lower state came from starting with parallel or opposed spins.", "Band gap (PBEsol): 1.23 eV, direct, at Γ. Spin–orbit coupling, which is left out, may narrow this gap. In our tests on 207 iodides, pooled over methods from PBE and r²SCAN to hybrids and G₀W₀, it took 0.2 eV off the gap in the median, and up to 0.5."]}, "run_times": {"this_calculation": ["The learned potential PET-MAD, first guess at the structure, which DFT may not use (4 atoms): 11 s on 4 vCPUs (AMD EPYC).", "VASP, PBEsol single point, 4 runs (4 atoms): from 14 s (48 k-points, spin-polarised, light settings) to 25 s (196 k-points) on 16 vCPUs, summing to 76 s.", "The learned potential PET-OMat, finite-difference Hessian to precondition DFT's relaxation (4 atoms): 8 s on 4 vCPUs (Intel Xeon).", "VASP, PBEsol relaxation (4 atoms, 48 k-points, 4 steps): 33 s on 16 vCPUs (Intel Xeon).", "VASP, PBEsol single point with band energies (4 atoms, 75 k-points, bands at 63 k-points): 34 s on 16 vCPUs (AMD EPYC).", "Together these used 39 vCPU-minutes."]}}